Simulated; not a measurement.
{"formula": "CdGa2Te2Se2", "space_group": "C2", "property": "refractive index and optical absorption", "method": {"name": "r²SCAN+rVV10 by independent particles, moved to HSE06's gap, without excitons, local fields, phonons or spin–orbit coupling", "program": "dft", "known_error": "In our tests on 54 crystals with direct gaps over 1.2 eV, it missed the refractive index measured below the gap by 3% on average, while Abbe numbers were about a quarter too high, and absorption near the edge was often only half the measured."}, "notes": ["If p, d or f levels of Te form a band edge, spin–orbit coupling mixes them, which can shrink the spread between polarisations.", "The onsets share the error of HSE06's gap. In our tests on 150 semiconductors to which it gave 1 to 4 eV, HSE06 missed the measured gap by 0.3 eV on average, and was up to about 1 eV too narrow in ionic ones.", "The remaining notes are on the crystal's structure and ground state.", "The gap in r²SCAN+rVV10 is typically 20 to 30% too narrow, by our tests.", "With spin–orbit coupling a gap in r²SCAN+rVV10 is usually too narrow, so it needn't be nearer the real one than the gap without."], "caution": "Some of these results are doubtful; see the notes after them.", "values": {"refractive_index_at_long_wavelengths": 2.76, "electronic_permittivity": 7.64, "refractive_index_at_589_nm": 3.14, "refractive_index_at_589_nm_by_polarisation": {"along b": 3.08, "at 65° from a": 3.15, "at 22° from c": 3.2}, "birefringence_at_long_wavelengths": 0.061, "birefringence_at_589_nm": 0.121, "abbe_number": null, "onset_of_direct_absorption_at_1_per_μm_eV": 2.16, "onset_above_band_gap_eV": 0.2, "onset_of_direct_absorption_at_10_per_μm_eV": 2.88, "direct_absorption_at_589_nm_per_μm": 0.74, "efficiency_of_an_ideal_solar_cell_0.5_μm_thick_by_direct_absorption_percent": 18.8}, "structure": {"cell": {"a": 8.337, "b": 11.155, "c": 5.944, "beta": 133.25}, "sites": [["Cd", "2a", 0, 0, 0], ["Ga", "2a", 0, 0.5013, 0], ["Ga", "2b", 0, 0.2643, 0.5], ["Te", "4c", 0.217, 0.6464, 0.4739], ["Se", "4c", 0.228, 0.3689, 0.9931]], "relaxed_in": "r²SCAN+rVV10", "starting_structure": "a calculated one, made by putting other elements into a structure from the Materials Project or the Crystallography Open Database and relaxing it with the learned potential PET-OMat"}, "ground_state": {"method": "r²SCAN+rVV10", "program": "dft", "energy_above_hull_meV_per_atom": 12, "magnetic_order": "none"}, "notes_on_the_results": {"notes": ["Every transition is moved up by 0.40 eV, which makes the least direct gap 1.96 eV, as in HSE06. That is also its band gap.", "The transition across r²SCAN+rVV10's least direct gap, at Γ, is allowed: its Kane energy 2|p|²/m is 2.86 eV, as a mean over polarisations.", "Some polarisation reaches 1 per μm at 2.00 eV, and at 2.32 eV all of them do, a spread of 0.32 eV. The first polarisation lies at 19° from a and the last along b, 90° apart.", "Up to 9 eV, the mean ε₂, smoothed by 0.1 eV, has a peak of 12 at 5.2 eV.", "Light of 589 nm lies above the direct gap, so the index there is the real part of a complex one, which we haven't tested and which can change fast with the wavelength. The mean index rises by 0.3293 from 656 to 486 nm, for an Abbe number of 6.5, which doesn't count, since the crystal absorbs at or near those wavelengths.", "Sunlight (AM1.5G) offers 15.4 mA/cm² above the band gap of 1.96 eV, of which a film 500 nm thick on a mirror, with no reflection at its front, absorbs 12.3. With only the radiative loss of a perfect absorber with that gap, a film's efficiency would be 18.8%.", "Spin–orbit coupling, which is left out, narrows the least direct gap by 0.17 eV, and may move the onsets by as much. The absorption at 589 nm could then be much stronger."]}, "run_times": {"this_property": ["HSE06 single point with band energies (7 atoms, 48 k-points, bands at 4 k-points): 24 s on 16 vCPUs (Intel Xeon).", "r²SCAN+rVV10 single point with independent-particle optics (7 atoms, 90 k-points, 92 bands, k·p interpolation between the k-points): 48 s on 4 vCPUs (Intel Xeon).", "r²SCAN+rVV10 single point with independent-particle optics (7 atoms, 90 k-points, 1 k-point for the optics, 14 empty bands): 38 s on 4 vCPUs (Intel Xeon).", "Together these used 12 vCPU-minutes."]}}